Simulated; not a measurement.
{"formula": "Cu12GeSi3", "space_group": "P4/mmm", "property": "electric field gradients and quadrupole couplings", "method": {"name": "r²SCAN", "program": "dft", "known_error": "In our tests on 74 crystals, 83 quadrupole couplings of various elements lay typically 10% from the measured ones, and within 25% four times in five, though small ones can be far off."}, "notes": ["The gradients are for atoms at rest. Vzz is the tensor's principal value of largest size. A coupling is the size of eQVzz/h, for the isotope's tabulated quadrupole moment Q (Stone, IAEA, INDC(NDS)-0833, 2021). A site's number counts its element's sites in the structure's order."], "caution": "Some of these results are doubtful; see the notes after them.", "values": {"sites": {"Cu1": {"Vzz_1e21_V_per_m2": -2.8, "asymmetry": 0.0, "Vzz_axis": "along c", "isotope": "63Cu", "quadrupole_coupling_size_MHz": 14.9, "highest_NQR_line_MHz": 7.44}, "Cu2": {"Vzz_1e21_V_per_m2": -3.06, "asymmetry": 0.0, "Vzz_axis": "along c", "isotope": "63Cu", "quadrupole_coupling_size_MHz": 16.3, "highest_NQR_line_MHz": 8.13}, "Cu3": {"Vzz_1e21_V_per_m2": -2.94, "asymmetry": 0.0, "Vzz_axis": "along c", "isotope": "63Cu", "quadrupole_coupling_size_MHz": 15.6, "highest_NQR_line_MHz": 7.81}, "Cu4": {"Vzz_1e21_V_per_m2": -2.82, "asymmetry": 0.05, "Vzz_axis": "at right angles to c", "isotope": "63Cu", "quadrupole_coupling_size_MHz": 15.0, "highest_NQR_line_MHz": 7.51}, "Cu5": {"Vzz_1e21_V_per_m2": -3.18, "asymmetry": 0.01, "Vzz_axis": "at right angles to c", "isotope": "63Cu", "quadrupole_coupling_size_MHz": 16.9, "highest_NQR_line_MHz": 8.45}, "Ge": {"Vzz_1e21_V_per_m2": 1.18, "asymmetry": 0.0, "isotope": "73Ge", "quadrupole_coupling_size_MHz": 5.59, "highest_NQR_line_MHz": 0.932}, "Si1": {"Vzz_1e21_V_per_m2": -0.05, "asymmetry": 0.0}, "Si2": {"Vzz_1e21_V_per_m2": -0.13, "asymmetry": 0.0}}}, "structure": {"cell": {"a": 3.615, "c": 14.474}, "sites": [["Cu", "1a", 0, 0, 0], ["Cu", "1b", 0, 0, 0.5], ["Cu", "2g", 0, 0, 0.2535], ["Cu", "4i", 0, 0.5, 0.1306], ["Cu", "4i", 0, 0.5, 0.3766], ["Ge", "1c", 0.5, 0.5, 0], ["Si", "1d", 0.5, 0.5, 0.5], ["Si", "2h", 0.5, 0.5, 0.2528]], "relaxed_in": "r²SCAN", "starting_structure": "a calculated one from the Alexandria database"}, "ground_state": {"method": "r²SCAN", "program": "dft", "energy_above_hull_meV_per_atom": 54, "magnetic_order": "none"}, "notes_on_the_results": {"notes": ["At Cu4, a coarser mesh of k-points changes the gradient by 6%.", "By Löwdin's projections, Cu2's d orbitals hold 9.73 electrons, and dxy + dx²−y² − (dxz + dyz)/2 − dz² is −0.06, with z along the axis of Vzz; Cu3's d orbitals hold 9.73 electrons, and dxy + dx²−y² − (dxz + dyz)/2 − dz² is −0.06, with z along the axis of Vzz; Cu5's d orbitals hold 9.73 electrons, and dxy + dx²−y² − (dxz + dyz)/2 − dz² is −0.06, with z along the axis of Vzz. These counts move charge from anions to cations, so they compare only between sites with like neighbours, and to about 0.03 electron. A positive imbalance makes Vzz more positive, but uneven p orbitals, which aren't counted, often outweigh it.", "At Ge, Si1 and Si2, a coarser mesh of k-points may change the gradient by up to a quarter, or by 0.04 × 10²¹ V/m² where it is small."]}, "run_times": {"this_property": ["r²SCAN single point with electric field gradients (16 atoms, 972 k-points): 29 s on 16 vCPUs (Intel Xeon).", "r²SCAN single point with electric field gradients (16 atoms, 484 k-points): 81 s on 4 vCPUs (Intel Xeon).", "r²SCAN single point (16 atoms, 1,176 k-points): 48 s on 16 vCPUs (Intel Xeon).", "Together these used 26 vCPU-minutes."]}}